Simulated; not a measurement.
{"material": "amorphous SiO₂/largely crystalline HfO₂ with an oxide layer of 50% Al and 50% Ge", "family": "dipole layers between amorphous silica and largely crystalline hafnia", "design": {"dopant": "Ge", "codopant": "Al", "share": 50}, "added_cations_1e14_per_cm2": {"Al": 3.63, "Ge": 3.63}, "method": "Learned potentials made this structure. NEP89 quenched the two films, and PET-MAD relaxed them, and then, with every mass set to 25 u, melted the middle of the stack at 5000 K, held it at 3200 K for 4.5 ps, cooled it to 1400 K in 9 ps and then to 100 K, and relaxed it. r²SCAN at 500 eV (PAW, Γ point, dipole correction) then relaxed it for up to 12 steps, towards 0.12 eV/Å. Atoms tagged 0 stayed where the potentials put them, and those tagged 2 moved as one body. The undoped stacks' and crystalline oxides' values were calculated beforehand in the DFT code, with the same PAW files. A threshold shift is the vacuum step of a blank, which is the same stack with a layer of HfO₂, less this stack's.", "check_against_measurements": "This method missed its check: for six elements, differences between mean shifts were 0.32 V off, where 0.25 was allowed and predicting no change gives 0.44. That supports a large change's direction, and not its size. The other quantities are unchecked. Measured with Al alone, in other stacks: +40 mV for each 10¹⁴/cm² (Suarez-Segovia et al., IEEE Electron Device Letters), and +0.12 V for 0.56 nm of its oxide (Zheng et al., IEEE Transactions on Electron Devices, 2022). No measured shift was compared for Ge.", "limits": "There is no silicon channel, gate metal or fixed charge, and the layer was put at the interface by hand. The potentials have no explicit long-range electrostatics. PET-MAD's energies favour large dipoles more than r²SCAN's do, so it probably exaggerates differences between layers. The slab's free faces can set its gap. The melt's height is fixed by an assumed volume for each oxide, which the added thickness mostly repeats.", "note": "This is one small glass. Its step scatters from glass to glass by 0.6 to 1.2 V, depending on the layer, so only the mean of many is a prediction. A state's shares are as the DFT code divides it among the atoms, and another division would give other shares.", "zero_of_the_shifts": "The blank only adds HfO₂ to HfO₂, which should shift nothing, yet its vacuum step lies 0.26 ± 0.05 V from that of the stack with no layer, for an unknown cause. So the zero of these shifts is unsure by about that much, and those from the blank were mostly more negative than the measured ones.", "threshold_shift_of_all_cells_V": {"mean": 0.237, "standard_error": 0.084, "cells": 124, "mean_from_the_stack_with_no_layer": 0.502}, "r2SCAN": {"vacuum_step_hafnia_less_silica_eV": 0.128, "slab_gap_eV": 3.008, "highest_filled_state_shares": {"Si": 0.0, "O": 0.95, "Hf": 0.05, "Al": 0.0, "Ge": 0.0}, "lowest_empty_state_shares": {"Si": 0.05, "O": 0.6, "Hf": 0.04, "Al": 0.01, "Ge": 0.29}, "threshold_shift_V": -2.15, "largest_force_left_eV_per_angstrom": 0.093, "dopants": {"Al": {"effective_coordination_number": 4.36, "oxygen_bond_angstrom": 1.81, "share_of_its_oxygens_on_Si": 0.22, "share_of_its_oxygens_on_Hf": 0.72}, "Ge": {"effective_coordination_number": 4.15, "oxygen_bond_angstrom": 1.779, "share_of_its_oxygens_on_Si": 0.43, "share_of_its_oxygens_on_Hf": 0.5}}, "Si_O_Si_bridges": 42, "oxygens_on_one_Si": 12, "O_O_bonds": 0}, "structure_from_the_learned_potentials": {"cell_angstrom": [10.5, 10.5, 29.0], "elements": "Si O O Si O O Si O O O O O O O O O O O Si Si O Si O O O O Si Si O O Si O O Si Si O Si O Si Si O O O O Si Si O O O O O O O Si Si O O O Si Si Si O O Si O O O Si O O O Si O Hf Hf O Hf O O O Hf O O Hf O O O O O O Hf Hf Hf O O O O Hf O Hf Hf O O Hf Hf O O Hf O Hf Hf O Hf O Hf O Hf O O O O O Hf O O Hf O O O Hf O O O O O O O O O O O Hf O Hf Al O O O O O O O Ge O O Al Al Al Ge Ge O O Ge O O O", "tags": "1101100101110010011011110110010001000101000001111001001000110110100010101112221221122122211212112222111212211222211211112211221211212112212211121111111111111111111111", "positions_angstrom": [[3.062, 8.322, 10.387], [3.399, 6.884, 9.756], [6.627, 9.704, 5.493], [0.6, 0.615, 11.604], [7.975, 4.141, 12.818], [6.718, 4.893, 7.687], [4.509, 2.993, 8.4], [5.894, 2.906, 9.25], [7.6, 8.615, 7.785], [1.762, 10.276, 12.296], [8.87, 6.076, 14.45], [9.192, 8.334, 9.901], [5.556, 5.339, 5.35], [1.045, 4.351, 6.011], [7.442, 10.138, 10.207], [8.348, 3.036, 8.351], [1.243, 9.675, 5.624], [7.253, 4.96, 10.172], [0.406, 5.345, 10.861], [0.204, 8.68, 6.401], [5.232, 6.149, 11.623], [8.146, 0.264, 11.557], [3.439, 8.296, 11.979], [3.615, 5.994, 13.973], [4.457, 6.346, 7.47], [7.356, 10.39, 12.908], [7.732, 5.589, 13.464], [7.862, 9.688, 6.57], [9.864, 2.401, 6.314], [1.715, 4.329, 10.61], [4.021, 10.445, 8.51], [7.293, 3.114, 5.902], [2.915, 6.08, 5.377], [0.796, 3.109, 9.95], [3.371, 5.82, 8.532], [4.822, 3.277, 6.821], [7.117, 3.914, 8.931], [9.738, 10.281, 11.577], [1.555, 5.878, 6.266], [6.717, 6.302, 10.906], [3.652, 4.265, 8.95], [3.831, 10.454, 5.39], [1.917, 5.953, 7.848], [3.85, 1.557, 8.6], [6.113, 4.17, 6.349], [2.858, 9.381, 13.072], [6.666, 7.587, 9.946], [9.957, 3.906, 10.665], [0.377, 1.904, 12.613], [1.891, 1.73, 6.243], [5.171, 9.845, 7.528], [3.946, 9.596, 9.874], [8.015, 0.734, 7.059], [0.844, 2.901, 6.747], [2.59, 6.88, 14.991], [9.223, 9.119, 5.892], [2.683, 10.059, 7.674], [0.941, 3.118, 8.361], [0.181, 8.031, 9.395], [7.704, 8.716, 9.418], [2.395, 0.167, 6.188], [2.992, 3.191, 13.4], [8.329, 1.895, 11.473], [8.362, 2.306, 6.88], [1.464, 8.606, 10.222], [4.749, 7.971, 5.471], [0.517, 7.113, 6.009], [4.431, 6.442, 5.856], [0.204, 6.4, 9.639], [0.293, 8.938, 8.008], [0.971, 1.513, 10.292], [5.069, 9.499, 5.929], [0.033, 3.961, 13.667], [3.902, 3.809, 18.091], [4.29, 9.262, 15.565], [3.655, 9.113, 21.83], [4.772, 7.365, 22.119], [6.137, 0.362, 23.592], [7.499, 7.104, 19.521], [3.654, 5.618, 21.831], [4.77, 0.364, 22.117], [10.276, 8.871, 18.001], [7.426, 0.195, 19.654], [7.436, 9.107, 23.22], [3.655, 2.116, 21.829], [10.21, 7.439, 20.069], [8.905, 5.611, 21.831], [6.182, 2.108, 21.633], [8.58, 0.358, 23.642], [4.954, 3.859, 19.974], [9.0, 0.064, 18.296], [2.187, 9.112, 23.224], [0.902, 5.753, 19.488], [3.331, 3.865, 23.643], [9.775, 5.963, 18.101], [2.222, 7.406, 19.036], [8.58, 3.856, 23.641], [4.77, 3.866, 22.117], [8.585, 7.359, 23.648], [7.432, 2.107, 23.218], [4.65, 3.889, 14.343], [4.908, 7.439, 19.975], [8.847, 1.912, 14.204], [2.184, 2.114, 23.219], [6.353, 8.971, 19.442], [0.888, 3.864, 23.593], [8.907, 9.107, 21.83], [1.047, 9.138, 19.549], [4.751, 5.79, 18.072], [10.024, 7.359, 22.122], [10.02, 3.859, 22.118], [0.936, 9.102, 21.64], [7.435, 5.608, 23.22], [0.083, 1.041, 17.196], [6.617, 2.087, 19.538], [3.336, 7.366, 23.65], [6.958, 0.825, 14.645], [10.143, 0.096, 19.968], [1.062, 1.908, 15.207], [5.05, 0.312, 19.965], [6.183, 9.105, 21.636], [6.143, 7.359, 23.593], [4.022, 0.461, 18.236], [7.265, 4.22, 18.925], [6.138, 3.862, 23.591], [2.184, 5.614, 23.223], [3.371, 7.369, 16.33], [0.932, 2.108, 21.635], [2.45, 10.411, 19.204], [9.123, 3.984, 18.299], [6.183, 5.609, 21.635], [5.325, 2.106, 18.048], [0.933, 5.608, 21.637], [10.252, 4.065, 19.923], [5.736, 10.478, 15.927], [3.331, 0.365, 23.642], [8.904, 2.106, 21.827], [2.227, 4.677, 18.572], [0.893, 7.358, 23.598], [0.889, 0.364, 23.593], [2.866, 10.367, 16.479], [6.079, 5.684, 19.589], [4.764, 8.938, 17.907], [10.021, 0.358, 22.118], [1.748, 1.188, 16.722], [5.938, 2.456, 14.304], [7.831, 8.879, 18.003], [2.794, 2.119, 17.727], [5.398, 8.147, 14.188], [7.639, 6.635, 12.209], [3.865, 10.324, 13.843], [2.343, 8.352, 14.259], [1.392, 2.837, 13.783], [8.304, 0.732, 16.226], [1.238, 6.073, 15.073], [10.495, 5.74, 13.933], [9.056, 7.571, 18.59], [3.83, 7.341, 18.25], [9.629, 1.894, 15.884], [5.059, 6.783, 13.258], [8.452, 2.09, 18.593], [0.318, 6.117, 12.245], [9.143, 2.876, 12.718], [6.158, 5.475, 14.042], [9.529, 3.534, 16.395], [4.09, 3.998, 16.099]]}, "structure_after_r2SCAN": {"cell_angstrom": [10.5, 10.5, 29.0], "elements": "Si O O Si O O Si O O O O O O O O O O O Si Si O Si O O O O Si Si O O Si O O Si Si O Si O Si Si O O O O Si Si O O O O O O O Si Si O O O Si Si Si O O Si O O O Si O O O Si O Hf Hf O Hf O O O Hf O O Hf O O O O O O Hf Hf Hf O O O O Hf O Hf Hf O O Hf Hf O O Hf O Hf Hf O Hf O Hf O Hf O O O O O Hf O O Hf O O O Hf O O O O O O O O O O O Hf O Hf Al O O O O O O O Ge O O Al Al Al Ge Ge O O Ge O O O", "tags": "1101100101110010011011110110010001000101000001111001001000110110100010101112221221122122211212112222111212211222211211112211221211212112212211121111111111111111111111", "positions_angstrom": [[3.08, 8.317, 10.397], [3.414, 6.882, 9.75], [6.627, 9.704, 5.493], [0.634, 0.591, 11.626], [8.002, 4.094, 12.812], [6.718, 4.893, 7.687], [4.509, 2.993, 8.4], [5.896, 2.901, 9.234], [7.6, 8.615, 7.785], [1.788, 10.237, 12.314], [8.874, 6.02, 14.468], [9.202, 8.276, 9.883], [5.556, 5.339, 5.35], [1.045, 4.351, 6.011], [7.488, 10.121, 10.196], [8.348, 3.036, 8.351], [1.243, 9.675, 5.624], [7.234, 4.954, 10.171], [0.437, 5.316, 10.88], [0.204, 8.68, 6.401], [5.236, 6.137, 11.656], [8.189, 0.231, 11.564], [3.445, 8.273, 11.976], [3.615, 5.912, 14.028], [4.457, 6.346, 7.47], [7.398, 10.332, 12.901], [7.743, 5.527, 13.483], [7.862, 9.688, 6.57], [9.864, 2.401, 6.314], [1.754, 4.304, 10.632], [4.021, 10.445, 8.51], [7.293, 3.114, 5.902], [2.915, 6.08, 5.377], [0.819, 3.103, 9.961], [3.371, 5.82, 8.532], [4.822, 3.277, 6.821], [7.117, 3.914, 8.931], [9.78, 10.248, 11.545], [1.555, 5.878, 6.266], [6.714, 6.286, 10.939], [3.652, 4.265, 8.95], [3.831, 10.454, 5.39], [1.917, 5.953, 7.848], [3.85, 1.557, 8.6], [6.113, 4.17, 6.349], [2.874, 9.328, 13.099], [6.684, 7.568, 9.966], [9.982, 3.913, 10.607], [0.38, 1.837, 12.674], [1.891, 1.73, 6.243], [5.171, 9.845, 7.528], [3.958, 9.59, 9.866], [8.015, 0.734, 7.059], [0.844, 2.901, 6.747], [2.58, 6.818, 15.027], [9.223, 9.119, 5.892], [2.683, 10.059, 7.674], [0.941, 3.118, 8.361], [0.206, 8.018, 9.403], [7.717, 8.692, 9.424], [2.395, 0.167, 6.188], [2.977, 3.089, 13.521], [8.372, 1.861, 11.504], [8.362, 2.306, 6.88], [1.488, 8.613, 10.206], [4.749, 7.971, 5.471], [0.517, 7.113, 6.009], [4.431, 6.442, 5.856], [0.266, 6.394, 9.67], [0.293, 8.938, 8.008], [1.019, 1.519, 10.332], [5.069, 9.499, 5.929], [0.027, 3.888, 13.712], [3.773, 3.761, 18.192], [4.257, 9.194, 15.637], [3.494, 9.059, 21.93], [4.612, 7.31, 22.219], [5.977, 0.308, 23.691], [7.35, 7.047, 19.614], [3.493, 5.564, 21.931], [4.61, 0.309, 22.216], [10.139, 8.812, 18.091], [7.268, 0.164, 19.742], [7.275, 9.053, 23.32], [3.494, 2.061, 21.929], [10.058, 7.378, 20.157], [8.745, 5.556, 21.931], [6.021, 2.053, 21.733], [8.42, 0.303, 23.742], [4.802, 3.803, 20.055], [8.858, 0.016, 18.394], [2.027, 9.058, 23.324], [0.762, 5.695, 19.587], [3.17, 3.811, 23.743], [9.629, 5.901, 18.188], [2.087, 7.346, 19.122], [8.419, 3.802, 23.74], [4.609, 3.812, 22.217], [8.424, 7.305, 23.748], [7.272, 2.053, 23.317], [4.644, 3.8, 14.437], [4.755, 7.393, 20.06], [8.817, 1.847, 14.275], [2.024, 2.06, 23.319], [6.218, 8.93, 19.56], [0.728, 3.81, 23.693], [8.746, 9.053, 21.93], [0.891, 9.073, 19.646], [4.615, 5.74, 18.165], [9.864, 7.305, 22.222], [9.86, 3.805, 22.217], [0.775, 9.048, 21.74], [7.275, 5.554, 23.32], [-0.012, 0.97, 17.299], [6.486, 2.068, 19.642], [3.176, 7.312, 23.75], [6.937, 0.716, 14.676], [9.994, 0.036, 20.056], [0.988, 1.829, 15.304], [4.868, 0.237, 20.067], [6.023, 9.051, 21.736], [5.982, 7.305, 23.693], [3.913, 0.409, 18.321], [7.154, 4.164, 19.093], [5.978, 3.808, 23.691], [2.024, 5.56, 23.323], [3.324, 7.316, 16.377], [0.771, 2.053, 21.735], [2.255, 10.339, 19.129], [8.988, 3.924, 18.398], [6.022, 5.555, 21.735], [5.224, 2.042, 18.139], [0.772, 5.554, 21.737], [10.11, 4.006, 20.006], [5.753, 10.345, 15.955], [3.17, 0.311, 23.741], [8.744, 2.052, 21.927], [2.088, 4.617, 18.655], [0.733, 7.304, 23.698], [0.729, 0.31, 23.692], [2.844, 10.353, 16.468], [5.94, 5.633, 19.698], [4.647, 8.889, 17.982], [9.86, 0.304, 22.218], [1.654, 1.085, 16.835], [5.935, 2.366, 14.37], [7.691, 8.826, 18.119], [2.692, 2.073, 17.791], [5.368, 8.067, 14.236], [7.651, 6.583, 12.232], [3.881, 10.257, 13.879], [2.344, 8.272, 14.255], [1.369, 2.745, 13.889], [8.239, 0.654, 16.27], [1.238, 5.995, 15.106], [10.495, 5.668, 13.971], [8.916, 7.512, 18.68], [3.71, 7.296, 18.368], [9.561, 1.832, 15.985], [5.065, 6.688, 13.323], [8.299, 2.038, 18.641], [0.33, 6.05, 12.281], [9.138, 2.796, 12.815], [6.173, 5.388, 14.062], [9.436, 3.471, 16.482], [4.108, 3.925, 16.186]]}, "run_times": ["melt and quench of 2 cells with the learned potential PET-MAD, 64 runs (166 atoms): 2,075 to 5,449 s each on 4 vCPUs (AMD EPYC, Intel Xeon).", "r²SCAN relaxation, 128 runs (166 atoms): 101 to 726 s each on 16 vCPUs (AMD EPYC, Intel Xeon).", "HSE06 single point, 4 runs (166 atoms): 355 to 490 s each on 16 vCPUs (AMD EPYC)."]}